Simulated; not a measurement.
{"formula": "CsAtCl2", "space_group": "R-3m", "property": "effective masses", "method": {"name": "r²SCAN+rVV10 without spin–orbit coupling or phonons, as the bare bands' conductivity masses, averaged over each edge's carriers at 300 K", "program": "The DFT code and BoltzTraP2 26.3.1", "known_error": "Without spin–orbit coupling, masses in compounds of Tl, Pb, Bi, Po or At can be far off, and in our tests on two lead chalcogenides were about four times the measured ones or more."}, "notes": ["A carrier's mass is the harmonic mean over directions.", "The distance to the next band is the least at one k-point, among the states within 0.1 eV of the edge.", "Spin–orbit coupling on its heavy atoms can change the masses markedly.", "Coordinates of k are in the reciprocal axes of the conventional cell.", "The remaining notes are on the crystal's structure and ground state.", "Nearly all the compounds of At from which the hull is built are copies of like elements' compounds, so a missing competing phase is likelier than usual.", "Spin–orbit coupling, left out unless a result names it, is strong in At. In our r²SCAN tests it raised four astatides' formation energies by 0.2 eV per At atom, lowered KAtF₄'s by as much, and narrowed the astatides' gaps by up to 0.9 eV.", "The gap of a halide in r²SCAN+rVV10 is typically 25 to 35% too narrow, by our tests.", "With spin–orbit coupling a gap in r²SCAN+rVV10 is usually too narrow, so it needn't be nearer the real one than the gap without."], "structure": {"cell": {"a": 6.262, "c": 12.525}, "sites": [["Cs", "3a", 0, 0, 0], ["At", "3b", 0, 0, 0.5], ["Cl", "6c", 0, 0, 0.2902]], "relaxed_in": "r²SCAN+rVV10", "starting_structure": "a guess, made by putting other elements into another crystal's structure, with its cell estimated from like compounds, by learned potentials and a fit to DFT's volumes"}, "values": {"electron_mass_mₑ": 1.1, "electron_masses_by_direction_mₑ": {"in the ab plane": 2.6, "along c": 0.5}, "electron_density_of_states_mass_mₑ": 2.1, "effective_density_of_conduction_states_at_300_K_per_cm3": 7.5e+19, "conduction_bottom_at": "near k = (0, 0, 0.64)", "distance_to_the_next_conduction_band_eV": 3.25, "hole_mass_mₑ": 1.4, "hole_masses_by_direction_mₑ": {"in the ab plane": 2.0, "along c": 0.85}, "hole_density_of_states_mass_mₑ": 3.4, "effective_density_of_valence_states_at_300_K_per_cm3": 1.5e+20, "valence_top_at": "zone-boundary point k = (0, 0.5, 1)", "distance_to_the_next_valence_band_eV": 0.34}, "ground_state": {"method": "r²SCAN+rVV10", "program": "dft", "energy_above_hull_meV_per_atom": 0, "magnetic_order": "none"}, "run_times": {"this_property": ["r²SCAN+rVV10 single point with band energies, 3 runs (4 atoms, 4×4×4 k-mesh): from 7 s (bands at 1 k-point) to 23 s (bands at 248 k-points) on 4 vCPUs (Intel Xeon), summing to 38 s.", "r²SCAN+rVV10 single point with band energies, 3 runs (4 atoms, 4×4×4 k-mesh): from 6 s (bands at 320 k-points) to 9 s (bands at 286 k-points) on 16 vCPUs, summing to 22 s.", "BoltzTraP2, band interpolation and Boltzmann transport (4 atoms, 3 bands, 552 irreducible k-points): 6 s on 4 vCPUs (AMD EPYC).", "Together these used 8.8 vCPU-minutes."]}}